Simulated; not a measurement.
{"formula": "NiP4O11", "space_group": "P2_1/c", "property": "surface energy and band edges", "of": {"face": "(1 0 0)", "termination": "O, with P at 1.16 Å beneath it as cut"}, "method": {"name": "r²SCAN+U (U = 2.4 eV on Ni) on a slab, with HSE06 for the band edges that are marked so", "program": "dft", "known_error": "Magnets with a gap are untested, and on ten faces of other crystals ionisation energies were on average 0.8 eV too low in r²SCAN and 0.4 eV off in HSE06, and up to 1.7 and 1.1 too low. No slab in those tests had a U."}, "notes": ["The slab was started in the crystal's magnetic order, and no other was tried at the face.", "The band edges are the crystal's own, and leave out the face's states in the gap.", "The moments are sizes, for each element's outermost atoms, however deep those lie. Each is within a sphere whose radius is about 0.4 of its atom's shortest bond, so a change in that bond at the face changes the value by that alone.", "The cut isn't flat, but goes round some atoms.", "The cut breaks 3.8 Ni–O (2.02 Å) bonds per nm², for the two new faces together.", "With a U, the d or f electrons at a face may have several states, and no other was sought.", "The slab is bare and stoichiometric. A learned potential (PET-OMat) chose its cut and starting positions, from which r²SCAN+U relaxed it, with its middle held. A reconstruction may have been missed.", "The remaining notes are on the crystal's structure and ground state.", "In our tests on oxides of divalent Mn or Ni, the gap in r²SCAN with a U was mostly too narrow, by up to 1.8 eV.", "r²SCAN+U can choose the wrong magnetic order, or give one to a crystal that really has none."], "caution": "The crystal's structure or ground state is in some doubt; see the notes after the results.", "values": {"surface_energy_J_per_m2": 0.31, "ionisation_energy_eV": 8.98, "electron_affinity_eV": 3.92, "ionisation_energy_hse06_eV": 9.58, "electron_affinity_hse06_eV": 3.42, "gap_at_face_eV": 4.05, "filled_surface_states_above_valence_top_eV": 0.19, "empty_surface_states_below_conduction_bottom_eV": 0.82, "tensile_surface_stress_averaged_over_directions_N_per_m": 0.5, "outer_atoms_move_out_from_slab_middle_A": {"O": 0.07}, "moment_within_spheres_of_topmost_atoms_μB": {"Ni": 1.73}, "their_moment_within_spheres_in_the_crystal_μB": {"Ni": 1.75}}, "structure": {"cell": {"a": 9.407, "b": 8.044, "c": 13.187, "beta": 123.54}, "sites": [["Ni", "4e", 0.2473, 0.0147, 0.2806], ["P", "4e", 0.1367, 0.1131, 0.8251], ["P", "4e", 0.3153, 0.6123, 0.2552], ["P", "4e", 0.3307, 0.6256, 0.0428], ["P", "4e", 0.3307, 0.5003, 0.5729], ["O", "4e", 0.0113, 0.5799, 0.6675], ["O", "4e", 0.1504, 0.242, 0.264], ["O", "4e", 0.1702, 0.5533, 0.2693], ["O", "4e", 0.2274, 0.5412, 0.9244], ["O", "4e", 0.2465, 0.071, 0.1281], ["O", "4e", 0.2515, 0.568, 0.1209], ["O", "4e", 0.2751, 0.6793, 0.5205], ["O", "4e", 0.3075, 0.1045, 0.9643], ["O", "4e", 0.3655, 0.7135, 0.7897], ["O", "4e", 0.4675, 0.0134, 0.8374], ["O", "4e", 0.4822, 0.118, 0.3797]], "relaxed_in": "r²SCAN+U (U = 2.4 eV on Ni)", "starting_structure": "a measured one from the Crystallography Open Database", "slab": {"atoms": 192, "thickness_A": 23.5, "surface_cell": {"a": 8.04, "b": 13.19, "gamma": 90.0}}}, "ground_state": {"method": "r²SCAN+U", "program": "dft", "energy_above_hull_meV_per_atom": 0, "magnetic_order": "ferromagnetic", "kind_of_order_is_decided_in_this_method": false}, "notes_on_the_results": {"notes": ["The remaining notes are on the crystal's structure and ground state.", "The magnetic order is undecided, since the lowest states are too close to rank with confidence."]}, "run_times": {"this_property": ["The learned potential PET-OMat, first guess at the structure, which DFT may not use (64 atoms): 17 s on 4 vCPUs (Intel Xeon).", "The learned potential PET-OMat, screening and relaxations of candidate slabs, 6 runs: from 9 s (at most 96 atoms) to 23 min (at most 200 atoms, 11 faces) on 16 vCPUs, summing to 35 min.", "r²SCAN+U relaxation in a fixed cell, 6 runs (4 k-points, spin-polarised, cell with vacuum): from 2.8 min (128 atoms, 6 steps) to 6.6 min (192 atoms, 8 steps) on 16 vCPUs (Intel Xeon), summing to 33 min.", "r²SCAN+U single point, 12 runs (spin-polarised): from 32 s (64 atoms, 18 k-points) to 6.8 min (192 atoms, 6 k-points, cell with vacuum) on 16 vCPUs, summing to 32 min.", "r²SCAN+U single point with band energies, 5 runs (spin-polarised): from 21 s (64 atoms, 8 k-points, bands at 1 k-point) to 21 min (192 atoms, 6 k-points, bands at 14 k-points, cell with vacuum) on 16 vCPUs (Intel Xeon), summing to 51 min.", "HSE06 single point with band energies (64 atoms, 8 k-points, bands at 2 k-points, spin-polarised): 90 s on 32 vCPUs (Intel Xeon).", "HSE06 single point, 3 runs (128 atoms, spin-polarised, cell with vacuum): from 7.8 min (2 k-points) to 27 min (4 k-points) on 16 vCPUs (Intel Xeon), summing to 58 min.", "Together these used 56 vCPU-hours.", "These runs were for 3 cuts of its faces together."]}}